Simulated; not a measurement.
{"formula": "MgCN2", "space_group": "P6_3/mmc", "property": "point defect", "of": {"defect": "Al on Mg's site"}, "method": {"name": "HSE06 supercell at one k-point, with the atoms held where r²SCAN left them after a search in PBEsol, and corrected for its size", "program": "VASP 6.6.1, with our DFT code for the band gap and the permittivities, and pydefect 0.10.1 for the correction"}, "notes": ["Charges from +1 to −3 were calculated, in a supercell of 72 atoms whose images lie 9.8 Å apart. There, at one mean-value k-point, away from Γ, VASP relaxed 18 defect structures with PBEsol, and then, with r²SCAN, the best at each charge that the defect held. A relaxation stops, often at its first step in the second functional, once it is predicted to gain under 4 meV more in the first or 8 meV in the second, and that gain is counted. One that runs out of steps may have up to 50 meV left. The size correction (after Kumagai and Oba) uses a static permittivity of 6.0 to 12.1 by axis.", "This Al has its usual valence at a charge of +1, so at −2 the last electrons may be trapped on the host's atoms beside it. Only the nearest neighbours are listed, so longer bonds may be left out.", "The remaining notes are on the crystal's structure and ground state.", "The gap in r²SCAN is typically 20 to 30% too narrow, by our tests."], "caution": "Some of these results are doubtful; see the notes after them.", "structure": {"cell": {"a": 3.263, "c": 9.421}, "sites": [["Mg", "2a", 0, 0, 0], ["C", "2c", "1/3", "2/3", 0.25], ["N", "4f", "1/3", "2/3", 0.1202]], "relaxed_in": "r²SCAN", "starting_structure": "a calculated one from the Alexandria database"}, "values": {"host_band_gap_eV": 4.97, "stable_charges": null, "transition_levels": [{"charges": "+1/-1", "above_valence_band_eV": null, "below_conduction_band_eV": null}, {"charges": "-1/-2", "above_valence_band_eV": null, "below_conduction_band_eV": null}]}, "ground_state": {"method": "r²SCAN", "program": "our DFT code", "energy_above_hull_meV_per_atom": 0, "magnetic_order": "none"}, "notes_on_the_results": {"notes": ["VASP then ran HSE06 on five of the defect's structures and on the perfect cell, with the atoms held. Those are the states that were stable in r²SCAN or might become so, and the hybrid hasn't tested any other charge. The valence-band top is the perfect cell's highest level, moved by r²SCAN's step from its k-point to the true top, and the gap of 5.0 eV is HSE06's by our DFT code.", "The study in r²SCAN has these doubts. At a charge of −2, but for the move of the conduction-band bottom to HSE06's, electrons are bound hardly more deeply than in the perfect crystal, if at all, and may lie on the host. So that charge isn't counted. By this method an electron also traps itself in the perfect crystal, by 0.70 eV, so no more than the rest of its depth binds it to the defect. Whether a charge more negative than −1 is stable isn't known, since that turns on an energy that this method can't give. The hybrid ran only on its structures, so a level beside a charge of −2 isn't settled here either.", "As the Fermi level rises through the gap, the defect's charge seems to go from +1 to −1, then −2. (+1/−1) isn't settled: at a charge of 0, the study in r²SCAN, with self-interaction taken out, traps its electron, and the hybrid binds it less than that study does, and by under 0.6 eV if at all, on a structure from that study. Whatever that state's energy, the charges +1 and −1 cross 3.64 eV above the valence-band top and 1.33 eV below the conduction-band bottom, so the donor level is at least that deep. The charge of −1 may not be stable at all, since the state at a charge of 0 may lie lower. (−1/−2) isn't settled, and came out 4.85 eV above the valence-band top and 0.12 eV below the conduction-band bottom.", "Counting from the valence-band top, the study from r²SCAN's energies, in the same gap, has (+1/0) at 3.45 eV; (0/−1) unsettled at 3.93 eV; (−1/−2) at 4.80 eV. That study's energy at a charge of 0 isn't plain r²SCAN's, whose self-interaction tends to spread a carrier. The trapped electron's energy is taken from its orbital, as calculated in the same structure without that carrier. Not all of that study's levels are settled.", "At a charge of +1, it has 6 N at 2.03 Å, where Mg had 6 N at 2.20 Å. At a charge of −1, it has 6 N at 1.92 to 2.21 Å, where Mg had 6 N at 2.20 Å, and 2 C atoms have moved 0.8 Å off their sites. At a charge of −2, with one unpaired electron and 62% of the atoms' spin on two C and two N, it has 6 N at 1.90 to 2.21 Å, where Mg had 6 N at 2.20 Å, and 2 C atoms have moved 0.8 to 0.9 Å off their sites.", "With self-interaction taken out, the study in r²SCAN traps an electron 1.52 eV from the conduction-band bottom, at a charge of 0. Methods can differ by half an eV or more on such a carrier, even on one structure.", "That near the conduction-band bottom, and at so high a charge, (−1/−2) may not lie in the gap at all, given the error of the correction for the cell's size.", "These further numbers aren't settled. A state at a charge of 0 isn't counted, since a carrier is bound less than in r²SCAN with its self-interaction taken out. If it is counted, then by HSE06's own states, at +1, 0, −1, −2 and −3, the metastable (+1/0) lies 0.60 eV below the conduction-band bottom.", "HSE06 often makes so wide a gap too narrow, by a few tenths of an eV or, in the widest, by over 2 eV, so levels may lie further from one edge or both than is given, and one just inside the true gap may be missed.", "Another form of this crystal is 1 meV per atom lower, so this one may be unstable to a distortion that this supercell can't hold."], "on_the_method": {"known_error": "Twenty donors' levels were 0.13 eV from measured ones on average, but the eight deeper than 0.1 eV were 0.3 off and the worst 1.2."}}, "run_times": {"this_property": ["Our DFT code, r²SCAN single point (8 atoms, 147 k-points): 5 s on 4 vCPUs (AMD EPYC).", "Our DFT code, HSE06 single point (8 atoms, 72 k-points): 5 s on 16 vCPUs (Intel Xeon).", "Our DFT code, r²SCAN single point with band energies (8 atoms, 243 k-points, bands at 4 k-points): 3 s on 4 vCPUs (AMD EPYC).", "Our DFT code, r²SCAN DFPT Γ-point phonons, permittivity and Born charges with their ground state (8 atoms, 147 k-points, further k-points of its own for the field's response): 25 s on 4 vCPUs (AMD EPYC).", "pydefect, finite-size charge corrections, 27 runs: 2 to 4 s each on 4 vCPUs (AMD EPYC), summing to 60 s.", "Its runs, timed or not, include those on the perfect crystal, and the semilocal search for the defect's structures."]}}